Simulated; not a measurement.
{"formula": "YIn2IO8", "space_group": "Cmmm", "property": "spin–orbit splittings at the band edges", "method": {"name": "r²SCAN with spin–orbit coupling", "program": "dft", "known_error": "In our tests on 11 semiconductors with no atom heavier than tellurium, r²SCAN's split-off energies were typically 5% under the measured ones (in Carrier and Wei, arXiv:cond-mat/0403409), while its gaps are usually too narrow, and its spin splittings have had only one test against measurement (Sakano et al., arXiv:1205.3005)."}, "notes": ["The bands, and so the gap, were made self-consistent with spin–orbit coupling, with no atom moved.", "The crystal has an inversion, which with time reversal keeps every level twofold, so no band's spins are split.", "Coordinates of k are in the reciprocal axes of the conventional cell.", "The remaining notes are on the crystal's structure and ground state.", "The gap of an oxide of Zn, Cd, In or tetravalent Sn in r²SCAN is often half the real one."], "values": {"r²SCAN_gap_without_the_coupling_eV": 0.83, "r²SCAN_gap_with_the_coupling_eV": 0.84, "valence_top_at": "zone-boundary point k = (0, 0, 0.5)", "conduction_bottom_at": "Γ", "valence_spin_splitting_meV": 0, "valence_spin_splitting_coefficient_α_eV_Å": 0, "conduction_spin_splitting_meV": 0, "conduction_spin_splitting_coefficient_α_eV_Å": 0}, "structure": {"cell": {"a": 6.83, "b": 6.9, "c": 6.655}, "sites": [["Y", "2a", 0, 0, 0], ["In", "4l", 0, 0.5, 0.2492], ["I", "2d", 0, 0, 0.5], ["O", "4g", 0.3118, 0, 0], ["O", "4h", 0.2811, 0, 0.5], ["O", "8n", 0, 0.1837, 0.2922]], "relaxed_in": "r²SCAN", "starting_structure": "a calculated one from the Alexandria database"}, "ground_state": {"method": "r²SCAN", "program": "dft", "energy_above_hull_meV_per_atom": 63, "magnetic_order": "none"}, "notes_on_the_results": {"notes": ["Without the coupling, neither edge is a threefold level that lies clear of the other bands, so no split-off energy is given."]}, "run_times": {"this_property": ["r²SCAN+SOC single point with band energies (12 atoms, 96 k-points, with a search for the band edges over many further k-points): 11 s on 16 vCPUs (Intel Xeon)."]}}